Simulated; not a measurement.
{"formula": "InP", "space_group": "F-43m", "property": "point defect", "of": {"defect": "Ti on In's site"}, "method": {"name": "HSE06 supercell at one k-point, with the atoms relaxed from where r²SCAN+rVV10 left them after a search in PBEsol, and corrected for its size, with r²SCAN+rVV10's changes of energy in a larger supercell of 128 atoms", "program": "VASP 6.6.1, with our DFT code for the band gap and the permittivities, our DFT code for the step to the valence-band top, and pydefect 0.10.1 for the correction", "known_error": "Twelve levels of V to Ni in five semiconductors, none an oxide or halide, lay 0.2 eV too near the valence band on average and up to 0.75; those tests had no larger supercell and no relaxation in the hybrid. This method failed a later check on 3d metals on a host atom's site, though it would have passed without the cases in Ge. It missed 10 of 29 measured levels, and we allowed at most a fifth. With each missed one put at a band edge, it was off by 22% of the gap on average, and a guess of mid-gap by 22%. That leaves out 16 more, which it hadn't settled or hadn't been run for. Of the 14 in hosts other than Ge it missed 1, and was off by 9%, against that guess's 22%. Any check of this hybrid's levels against measurement, here or in the notes, used r²SCAN's step from the supercell's highest filled level to the valence-band top. None was repeated with the hybrid's own step, which is used here. That step is calculated in our DFT code, and is taken to be the same in VASP."}, "notes": ["Charges from +1 to −3 were calculated, in a supercell of 54 atoms whose images lie 12.5 Å apart. There, at one mean-value k-point, away from Γ, VASP relaxed 21 defect structures with PBEsol, and then, with r²SCAN+rVV10, the best at each charge that the defect held. A relaxation stops, often at its first step in the second functional, once it is predicted to gain under 4 meV more in the first or 8 meV in the second, and that gain is counted. One that runs out of steps may have up to 50 meV left. The size correction (after Kumagai and Oba) uses a static permittivity of 12.5.", "Where Ti has a partly filled d or f shell, its levels are less sure, since its starting structures and spins come from semilocal functionals, and a hybrid too can misplace such a shell.", "Only the nearest neighbours are listed, so longer bonds may be left out."], "caution": "The crystal's structure or ground state is in some doubt; see the notes after the results.", "values": {"host_band_gap_eV": 1.42, "stable_charges": [1, 0], "transition_levels": [{"charges": "+1/0", "above_valence_band_eV": 0.59, "below_conduction_band_eV": 0.83}], "capture_of_a_carrier": {"charge_before": 1, "captures": "electron", "zero_phonon_line_eV": 0.83, "relaxation_energy_eV": 0.19, "mean_phonon_energy_meV": 35, "huang_rhys_factor": null, "classical_barrier_to_nonradiative_capture_eV": null, "emission_peak_if_radiative_eV": 0.64, "emission_width_at_300_K_eV": 0.25}}, "measured": ["Measured on InP (F-43m): defect level below the conduction band 0.63 eV (for Ti, donor, substitutional, DLTS).", "Measured on InP (F-43m): defect level below the conduction band 0.63 eV (for Ti, donor, Ti4+/Ti3+, DLTS).", "Measured on InP (F-43m): defect level below the conduction band 0.54 eV (for Ti, donor, Ti4+/Ti3+, DLTS).", "Measured on InP (F-43m): defect level below the conduction band 0.5 eV (for Ti, donor, Ti4+/Ti3+, photoconductivity under hydrostatic pressure).", "Measured on InP (F-43m): defect level below the conduction band 0.63 eV (for Ti, deep donor, Ti3+/Ti4+ transition)."], "structure": {"cell": {"a": 5.886}, "sites": [["In", "4a", 0, 0, 0], ["P", "4c", 0.25, 0.25, 0.25]], "relaxed_in": "r²SCAN+rVV10", "starting_structure": "a measured one from the Crystallography Open Database"}, "ground_state": {"method": "r²SCAN+rVV10", "program": "our DFT code", "energy_above_hull_meV_per_atom": 0, "magnetic_order": "none"}, "notes_on_the_results": {"notes": ["VASP then relaxed the perfect cell and six of the defect's structures in HSE06, on the same lattice but without dispersion forces. The perfect cell's atoms hardly moved. The valence-band top is the perfect cell's highest level, moved by HSE06's own step from its k-point to the true top, and the gap of 1.4 eV is HSE06's by our DFT code. The step from the perfect cell's highest filled level to the valence-band top is 0.14 eV, by two HSE06 runs in our DFT code on r²SCAN+rVV10's structures: the perfect supercell at its one k-point, and the crystal's own cell on a k-mesh. Having only one k-point shifts that level, usually downwards through the exact exchange, and counting the step from it cancels that error.", "With r²SCAN+rVV10, VASP also relaxed the states that are stable or nearly so in a larger supercell, of 128 atoms whose images lie 16.6 Å apart, and corrected them likewise. That changed their energies by −0.02 eV at +1, +0.02 eV at 0 and +0.01 eV at −1. HSE06 wasn't run in that cell, and its energies at those charges are given the same changes.", "As the Fermi level rises through the gap, the defect's charge goes from +1 to 0. (+1/0) lies 0.59 eV above the valence-band top and 0.83 eV below the conduction-band bottom. No negative state was found to be stable in the gap (though the crossing (0/−1) lies only 0.03 eV inside the conduction band).", "Counting from the valence-band top, the study from r²SCAN+rVV10's energies, in the same gap, has (+1/0) at 0.88 eV.", "At a charge of +1, it has 4 P at 2.42 Å, where In had 4 P at 2.55 Å. At a charge of 0, with one unpaired electron and 86% of the atoms' spin on one Ti, it has 4 P at 2.47 Å, where In had 4 P at 2.55 Å.", "The defect's own relaxation in HSE06 gained 0.00 eV at +1, 0.01 eV at 0, 0.03 eV at −1, 0.02 eV at −2 and 0.02 eV at −3.", "At a charge of +1 the defect can capture an electron from the conduction-band bottom, which frees 0.83 eV. The atoms then move, by 1.4 amu^½ Å in mass-weighted distance, and give 0.19 eV to phonons, so the emission peaks at 0.64 eV. Of that relaxation, 0.04 eV is the correction for the cell's size, mostly for the ions' polarisation beyond it. The motion and its forces are only those within the cell. By the forces that set off that motion, the phonons' mean energy is 35 meV. That makes the band 0.19 eV wide at half its height in the cold, and 0.25 eV at 300 K. The classical barrier to capture and the Huang–Rhys factor are too sensitive to the small forces that were left on the initial structure to be given. Any error in HSE06's gap passes into these energies. Stiff modes rule the phonons' mean energy, so a Huang–Rhys factor made from it would be a lower bound. This isn't the light of a transition within Ti's own d or f shells, which wasn't calculated. In our one test, HSE06 put the emission of C in GaN 0.6 eV too low.", "The remaining notes are on the crystal's structure and ground state.", "At its size, the gap in r²SCAN+rVV10 is typically 20 to 40% too narrow, by our tests, and can be under half the real one."]}, "run_times": {"this_property": ["Our DFT code, r²SCAN single point, 2 runs (2 atoms): 2 s (6×6×6 k-mesh) and 3 s (9×9×9 k-mesh) on 4 vCPUs (Intel Xeon).", "Our DFT code, r²SCAN single point with band energies, 3 runs (2 atoms): from 4 s (7×7×7 k-mesh, bands at 4 k-points) to 7 s (6×6×6 k-mesh, bands at 45 k-points) on 4 vCPUs, summing to 17 s.", "Our DFT code, HSE06 single point with band energies (2 atoms, 7×7×7 k-mesh, bands at 2 k-points): 11 s on 16 vCPUs (AMD EPYC).", "Our DFT code, r²SCAN DFPT Γ-point phonons, permittivity and Born charges with their ground state (2 atoms, 432 k-points, 2,000-point k-mesh for the density and further k-points of its own for the field's response): 14 s on 4 vCPUs (AMD EPYC).", "pydefect, finite-size charge corrections, 40 runs: 1 to 4 s each on 4 vCPUs, summing to 88 s.", "Our DFT code, HSE06 single point of the perfect supercell for the step to the valence-band top (54 atoms, 1 k-point): 25 s on 16 vCPUs (Intel Xeon).", "Our DFT code, HSE06 single point with band edges for the step to the valence-band top (2 atoms, 576 k-points): 11 s on 16 vCPUs (Intel Xeon).", "Its runs, timed or not, include those on the perfect crystal, and the semilocal search for the defect's structures."]}}